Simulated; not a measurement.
{"formula": "V2WO6", "space_group": "P4_2/mnm", "property": "vacancy", "of": {"defect": "O vacancy", "site": ["O", "8j", 0.3025, 0.3025, 0.3408], "charge": 0}, "method": {"name": "r²SCAN+U (U = 1 eV on V and 3 eV on W) supercell, relaxed in a fixed cell", "program": "dft"}, "notes": ["Those differ slightly, which adds to the error of any difference between the runs, and can by itself fail a check.", "It is in an antiferromagnetic supercell of 90 atoms that repeats every 10.1 Å.", "With a U, the energy of elemental O has a shift that is fitted to measured formation enthalpies.", "In the compound the chemical potential of O is at most its element's, and wherever it is lower, the vacancy costs less by as much.", "Only the neutral defect was calculated, though in a crystal with a gap a charged one may cost less.", "An element's sites are numbered in the order in which the structure lists them.", "The values leave out spin–orbit coupling.", "The remaining notes are on the crystal's structure and ground state.", "In our tests on oxides, the gap in r²SCAN with a U missed measured ones by 0.5 eV on average, and was about as often too wide as too narrow.", "r²SCAN+U can choose the wrong magnetic order, or give one to a crystal that really has none."], "structure": {"cell": {"a": 4.627, "c": 8.963}, "sites": [["V", "4e", 0, 0, 0.3345], ["W", "2a", 0, 0, 0], ["O", "4f", 0.2924, 0.2924, 0], ["O", "8j", 0.3025, 0.3025, 0.3408]], "relaxed_in": "r²SCAN+U (U = 1 eV on V and 3 eV on W)", "starting_structure": "a measured one from the Crystallography Open Database"}, "values": {"formation_energy_with_its_atom_put_in_its_element_eV": 5.38, "element_as": "O₂'s fitted energy", "change_of_net_moment_muB": 2.0}, "ground_state": {"method": "r²SCAN+U", "program": "dft", "energy_above_hull_meV_per_atom": 0, "magnetic_order": "antiferromagnetic"}, "notes_on_the_results": {"notes": ["Of the sites that DFT relaxed, the cheapest is O2.", "Relaxing moves the nearest atoms: 1 W by 0.24 Å outwards; 2 V by 0.15 to 0.25 Å outwards.", "The crystal's gap in r²SCAN+U is 0.98 eV, and the vacancy leaves 1.0 electrons in it, about 0.3 eV above the valence band.", "Taken as a simple anion's, the vacancy frees two electrons. A U can hold them on single atoms, so relaxations were started with them on chosen atoms, and with none chosen. In the lowest, they go mainly to 1 W at 1.9 Å and 1 W at 3.6 Å from the empty site. The moment within those atoms' spheres is 0.4 μB, against 0.0 in the crystal. Of the four starts, one ended in that state. The start on 1 W at 1.9 Å ended with them on 1 W at 1.9 Å and 1 V at 4.6 Å, 0.26 eV higher. The start on 1 W at 3.6 Å and 1 W at 4.1 Å ended with them partly on 1 W at 1.9 Å, 0.05 eV higher. The start with none chosen ended with them partly on 1 W at 1.9 Å, 0.05 eV higher. Other placements may be lower.", "A learned potential (PET-OMat) gave DFT its first guesses, and found no other low minimum by pushing the atoms around this vacancy. Also relaxed: O1, 0.21 eV higher (its largest move is W's 0.31 Å and its highest filled level lies about 0.8 eV above the valence band)."]}, "run_times": {"this_property": ["The learned potential PET-OMat, relaxations of a supercell with a vacancy (89 atoms, 2 defect positions): 1.8 min on 16 vCPUs (AMD EPYC).", "r²SCAN+U single point, 3 runs (spin-polarised): from 38 s (18 atoms, 240 k-points) to 6.5 min (89 atoms, 48 k-points) on 16 vCPUs (AMD EPYC), summing to 9.9 min.", "r²SCAN+U single point (18 atoms, 60 k-points, spin-polarised): 36 s on 4 vCPUs (AMD EPYC).", "r²SCAN+U relaxation in a fixed cell, 9 runs (12 k-points, spin-polarised): from 3.4 min (90 atoms, 6 steps) to 17 min (89 atoms, 35 steps) on 16 vCPUs (AMD EPYC), summing to 74 min.", "r²SCAN+U single point (89 atoms, 12 k-points, spin-polarised): 6.5 min on 16 vCPUs (AMD EPYC).", "Together these used 25 vCPU-hours.", "Its runs, timed or not, include those on the perfect crystal, but not any shared ones behind its element's energy."]}}